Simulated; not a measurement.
{"material": "amorphous SiO₂/largely crystalline HfO₂ with an oxide layer of 50% Ga and 50% Li", "family": "dipole layers between amorphous silica and largely crystalline hafnia", "design": {"dopant": "Li", "codopant": "Ga", "share": 50}, "added_cations_1e14_per_cm2": {"Ga": 3.63, "Li": 3.63}, "method": "Learned potentials made this structure. NEP89 quenched the two films, and PET-MAD relaxed them, and then, with every mass set to 25 u, melted the middle of the stack at 5000 K, held it at 3200 K for 4.5 ps, cooled it to 1400 K in 9 ps and then to 100 K, and relaxed it. r²SCAN at 500 eV (PAW, Γ point, dipole correction) then relaxed it for up to 12 steps, towards 0.12 eV/Å. Atoms tagged 0 stayed where the potentials put them, and those tagged 2 moved as one body. The undoped stacks' and crystalline oxides' values were calculated beforehand in the DFT code, with the same PAW files. A threshold shift is the vacuum step of a blank, which is the same stack with a layer of HfO₂, less this stack's.", "check_against_measurements": "This method missed its check: for six elements, differences between mean shifts were 0.32 V off, where 0.25 was allowed and predicting no change gives 0.44. That supports a large change's direction, and not its size. The other quantities are unchecked. No measured shift was compared for Ga. No measured shift was compared for Li.", "limits": "There is no silicon channel, gate metal or fixed charge, and the layer was put at the interface by hand. The potentials have no explicit long-range electrostatics. PET-MAD's energies favour large dipoles more than r²SCAN's do, so it probably exaggerates differences between layers. The slab's free faces can set its gap. The melt's height is fixed by an assumed volume for each oxide, which the added thickness mostly repeats.", "note": "This is one small glass. Its step scatters from glass to glass by 0.6 to 1.2 V, depending on the layer, so only the mean of many is a prediction. A state's shares are as the DFT code divides it among the atoms, and another division would give other shares.", "zero_of_the_shifts": "The blank only adds HfO₂ to HfO₂, which should shift nothing, yet its vacuum step lies 0.26 ± 0.05 V from that of the stack with no layer, for an unknown cause. So the zero of these shifts is unsure by about that much, and those from the blank were mostly more negative than the measured ones.", "threshold_shift_of_all_cells_V": {"mean": -0.603, "standard_error": 0.082, "cells": 127, "mean_from_the_stack_with_no_layer": -0.336}, "r2SCAN": {"vacuum_step_hafnia_less_silica_eV": -1.361, "slab_gap_eV": 4.222, "highest_filled_state_shares": {"O": 0.93, "Si": 0.05, "Hf": 0.0, "Ga": 0.0, "Li": 0.02}, "lowest_empty_state_shares": {"O": 0.4, "Si": 0.0, "Hf": 0.6, "Ga": 0.0, "Li": 0.0}, "threshold_shift_V": 0.445, "largest_force_left_eV_per_angstrom": 0.083, "dopants": {"Ga": {"effective_coordination_number": 3.85, "oxygen_bond_angstrom": 1.836, "share_of_its_oxygens_on_Si": 0.6, "share_of_its_oxygens_on_Hf": 0.47}, "Li": {"effective_coordination_number": 3.0, "oxygen_bond_angstrom": 1.952, "share_of_its_oxygens_on_Si": 0.46, "share_of_its_oxygens_on_Hf": 0.54}}, "Si_O_Si_bridges": 41, "oxygens_on_one_Si": 14, "O_O_bonds": 0}, "structure_from_the_learned_potentials": {"cell_angstrom": [10.5, 10.5, 29.0], "elements": "O O O O O O O O O O Si O O Si O Si O Si Si Si O O Si O Si Si O O O O O O O O O Si Si Si Si O O O O Si Si Si Si O O O O O O Si O Si Si Si O Si Si O O O Si O O O O O O O O O Hf O O Hf O O O O Hf Hf O Hf Hf O O O O O O O Hf Hf Hf O O O Hf O O O O Hf O O O O O Hf Hf O O O O Hf O O O Hf Hf O O Hf Hf O O O Hf O Hf O O Hf Hf O Hf O Hf O O O O O Ga Li Li O O O O Ga Li Li O O Ga Ga", "tags": "1111110101100110011011001100011111101000000011001010110101000101010000002122121222221111211211111221122111122212122222112121221122222111112122111111111111111111", "positions_angstrom": [[8.721, 7.863, 13.643], [4.477, 7.363, 14.815], [10.223, 9.743, 11.254], [1.754, 0.325, 9.736], [8.87, 5.395, 12.508], [10.143, 1.382, 16.168], [4.453, 9.65, 7.193], [1.087, 1.623, 14.036], [8.537, 1.467, 6.745], [9.47, 7.073, 10.924], [2.872, 7.228, 14.527], [7.376, 3.233, 5.432], [0.946, 4.693, 7.434], [2.349, 2.066, 13.095], [5.601, 0.121, 10.978], [6.876, 3.673, 9.355], [5.668, 2.308, 6.957], [5.668, 9.218, 11.827], [1.173, 3.817, 10.686], [7.638, 4.477, 6.473], [7.566, 4.72, 10.395], [6.955, 2.115, 9.871], [7.037, 1.801, 6.217], [3.736, 7.984, 9.252], [1.026, 2.099, 15.582], [0.259, 0.01, 9.878], [4.227, 7.091, 6.846], [0.634, 2.072, 7.025], [2.06, 8.692, 7.327], [1.868, 5.268, 10.726], [3.534, 2.652, 14.01], [4.1, 6.365, 11.116], [8.667, 10.47, 14.316], [10.088, 4.082, 10.857], [7.333, 5.811, 14.636], [10.15, 5.696, 7.457], [7.839, 9.117, 14.136], [1.544, 3.213, 7.763], [5.978, 0.838, 9.604], [6.539, 0.26, 5.84], [0.088, 8.867, 9.159], [5.784, 6.479, 8.822], [7.687, 3.846, 7.971], [4.573, 2.698, 8.082], [2.537, 6.457, 11.581], [4.943, 7.181, 10.007], [0.469, 8.68, 7.577], [9.09, 5.178, 6.332], [6.065, 8.073, 10.755], [5.279, 3.87, 8.997], [1.564, 7.744, 11.222], [10.352, 9.984, 6.801], [1.757, 3.035, 11.959], [0.067, 8.192, 10.802], [9.738, 0.863, 8.932], [8.724, 6.251, 13.898], [5.798, 6.813, 7.215], [9.082, 5.425, 10.659], [4.536, 1.378, 9.038], [9.944, 0.983, 7.331], [3.575, 8.362, 7.663], [6.723, 9.397, 12.992], [6.461, 5.6, 6.386], [0.947, 3.671, 15.613], [6.073, 9.755, 7.056], [2.854, 0.707, 12.397], [9.519, 5.755, 8.95], [6.605, 8.215, 6.904], [3.15, 3.108, 7.422], [6.627, 10.364, 8.472], [1.504, 2.949, 9.35], [10.481, 7.232, 7.06], [4.662, 1.314, 21.751], [9.919, 7.954, 19.238], [1.16, 8.035, 23.141], [1.157, 9.289, 21.558], [5.044, 10.148, 17.719], [6.408, 5.45, 22.04], [6.334, 2.685, 19.557], [1.162, 6.563, 21.753], [6.408, 4.076, 23.511], [8.156, 9.291, 21.558], [9.909, 5.452, 22.04], [4.661, 2.783, 23.142], [2.301, 6.444, 15.869], [1.192, 4.109, 19.447], [9.886, 0.898, 18.147], [9.837, 4.804, 19.866], [8.159, 6.566, 21.75], [6.519, 7.887, 19.282], [8.453, 2.255, 18.437], [1.163, 4.038, 21.561], [4.571, 7.709, 17.528], [9.942, 5.977, 14.936], [3.078, 6.339, 17.952], [1.087, 8.976, 19.519], [2.677, 1.302, 18.382], [2.911, 1.636, 23.568], [2.909, 4.077, 23.519], [4.456, 0.031, 14.942], [7.966, 4.06, 19.311], [9.905, 1.637, 23.568], [2.911, 6.887, 23.568], [6.347, 5.184, 19.929], [1.216, 5.365, 17.831], [4.622, 2.123, 15.635], [7.61, 4.773, 17.49], [6.409, 9.327, 23.516], [8.16, 1.319, 21.742], [4.66, 6.566, 21.749], [2.924, 2.802, 19.677], [9.907, 0.201, 22.041], [4.681, 3.83, 19.42], [6.408, 6.885, 23.567], [9.909, 6.887, 23.566], [4.666, 9.29, 21.556], [4.657, 4.038, 21.56], [2.909, 0.201, 22.04], [2.789, 7.909, 19.268], [4.517, 5.036, 17.856], [1.158, 1.314, 21.758], [4.772, 8.952, 19.331], [4.661, 8.035, 23.14], [9.93, 10.456, 19.973], [2.91, 9.328, 23.509], [8.159, 2.785, 23.137], [6.544, 1.156, 18.24], [0.811, 2.333, 18.553], [8.159, 4.043, 21.555], [6.414, 1.634, 23.565], [8.159, 8.036, 23.142], [9.908, 4.079, 23.512], [6.412, 0.198, 22.04], [2.886, 5.306, 19.867], [2.249, 8.709, 14.45], [8.181, 8.929, 19.505], [5.179, 8.922, 15.983], [5.555, 3.824, 15.396], [1.159, 2.787, 23.145], [6.386, 10.399, 19.908], [2.91, 5.449, 22.045], [9.904, 9.328, 23.513], [8.179, 10.212, 17.944], [6.659, 1.409, 16.179], [1.183, 10.264, 18.003], [2.554, 6.311, 13.205], [8.337, 1.439, 15.261], [9.284, 3.642, 13.095], [6.219, 6.197, 18.226], [4.566, 2.168, 17.774], [2.442, 1.654, 16.336], [3.057, 10.436, 19.855], [7.033, 8.75, 15.518], [7.33, 4.292, 15.717], [5.442, 5.644, 14.496], [3.296, 0.465, 10.564], [4.206, 8.887, 12.355], [8.407, 3.148, 14.727], [3.298, 9.9, 13.565], [0.725, 5.382, 16.001]]}, "structure_after_r2SCAN": {"cell_angstrom": [10.5, 10.5, 29.0], "elements": "O O O O O O O O O O Si O O Si O Si O Si Si Si O O Si O Si Si O O O O O O O O O Si Si Si Si O O O O Si Si Si Si O O O O O O Si O Si Si Si O Si Si O O O Si O O O O O O O O O Hf O O Hf O O O O Hf Hf O Hf Hf O O O O O O O Hf Hf Hf O O O Hf O O O O Hf O O O O O Hf Hf O O O O Hf O O O Hf Hf O O Hf Hf O O O Hf O Hf O O Hf Hf O Hf O Hf O O O O O Ga Li Li O O O O Ga Li Li O O Ga Ga", "tags": "1111110101100110011011001100011111101000000011001010110101000101010000002122121222221111211211111221122111122212122222112121221122222111112122111111111111111111", "positions_angstrom": [[8.543, 7.813, 13.594], [4.301, 7.273, 14.712], [10.254, 9.759, 11.244], [1.764, 0.311, 9.63], [8.779, 5.386, 12.459], [9.959, 1.345, 16.072], [4.453, 9.65, 7.193], [0.938, 1.474, 13.928], [8.537, 1.467, 6.745], [9.461, 7.082, 10.921], [2.697, 7.143, 14.439], [7.376, 3.233, 5.432], [0.946, 4.693, 7.434], [2.202, 1.987, 13.024], [5.577, 0.102, 10.959], [6.876, 3.673, 9.355], [5.668, 2.308, 6.957], [5.579, 9.2, 11.805], [1.103, 3.81, 10.661], [7.638, 4.477, 6.473], [7.53, 4.748, 10.372], [6.952, 2.116, 9.877], [7.037, 1.801, 6.217], [3.736, 7.984, 9.252], [0.842, 2.013, 15.452], [0.278, 0.005, 9.853], [4.227, 7.091, 6.846], [0.634, 2.072, 7.025], [2.06, 8.692, 7.327], [1.804, 5.255, 10.646], [3.371, 2.574, 13.951], [4.058, 6.305, 11.077], [8.561, 10.374, 14.325], [10.02, 4.068, 10.836], [7.146, 5.742, 14.528], [10.15, 5.696, 7.457], [7.686, 9.057, 14.138], [1.544, 3.213, 7.763], [5.978, 0.838, 9.604], [6.539, 0.26, 5.84], [0.088, 8.867, 9.159], [5.784, 6.479, 8.822], [7.687, 3.846, 7.971], [4.573, 2.698, 8.082], [2.487, 6.42, 11.514], [4.921, 7.154, 10.004], [0.469, 8.68, 7.577], [9.09, 5.178, 6.332], [6.033, 8.032, 10.783], [5.279, 3.87, 8.997], [1.556, 7.735, 11.174], [10.352, 9.984, 6.801], [1.639, 3.025, 11.944], [0.058, 8.2, 10.791], [9.738, 0.863, 8.932], [8.556, 6.207, 13.85], [5.798, 6.813, 7.215], [9.048, 5.438, 10.64], [4.536, 1.378, 9.038], [9.944, 0.983, 7.331], [3.575, 8.362, 7.663], [6.57, 9.408, 13.019], [6.461, 5.6, 6.386], [0.758, 3.59, 15.376], [6.073, 9.755, 7.056], [2.737, 0.659, 12.292], [9.519, 5.755, 8.95], [6.605, 8.215, 6.904], [3.15, 3.108, 7.422], [6.627, 10.364, 8.472], [1.504, 2.949, 9.35], [10.481, 7.232, 7.06], [4.449, 1.085, 21.618], [9.708, 7.776, 19.065], [0.947, 7.806, 23.008], [0.944, 9.06, 21.425], [4.826, 10.018, 17.617], [6.195, 5.222, 21.907], [6.14, 2.512, 19.444], [0.949, 6.334, 21.62], [6.195, 3.847, 23.378], [7.943, 9.062, 21.425], [9.696, 5.223, 21.908], [4.448, 2.554, 23.009], [2.105, 6.368, 15.776], [0.993, 3.917, 19.326], [9.69, 0.721, 18.006], [9.641, 4.616, 19.748], [7.946, 6.337, 21.618], [6.31, 7.719, 19.13], [8.264, 2.081, 18.334], [0.949, 3.809, 21.428], [4.337, 7.582, 17.409], [9.729, 5.947, 14.933], [2.883, 6.174, 17.84], [0.865, 8.797, 19.374], [2.478, 1.128, 18.262], [2.698, 1.407, 23.435], [2.696, 3.848, 23.386], [4.256, -0.067, 14.868], [7.772, 3.884, 19.183], [9.692, 1.408, 23.435], [2.698, 6.658, 23.436], [6.143, 4.996, 19.798], [1.042, 5.16, 17.701], [4.46, 2.035, 15.543], [7.432, 4.623, 17.373], [6.196, 9.098, 23.383], [7.947, 1.09, 21.609], [4.446, 6.337, 21.616], [2.725, 2.618, 19.552], [9.694, -0.028, 21.908], [4.481, 3.654, 19.281], [6.195, 6.656, 23.435], [9.696, 6.658, 23.434], [4.452, 9.061, 21.423], [4.443, 3.81, 21.427], [2.696, -0.028, 21.908], [2.565, 7.724, 19.162], [4.329, 4.892, 17.73], [0.945, 1.085, 21.625], [4.551, 8.779, 19.203], [4.448, 7.806, 23.007], [9.722, 10.259, 19.835], [2.697, 9.099, 23.377], [7.946, 2.556, 23.004], [6.357, 0.992, 18.137], [0.599, 2.141, 18.472], [7.946, 3.814, 21.422], [6.201, 1.405, 23.432], [7.945, 7.807, 23.009], [9.695, 3.85, 23.379], [6.199, -0.03, 21.907], [2.689, 5.112, 19.739], [2.068, 8.616, 14.306], [7.974, 8.747, 19.357], [4.982, 8.815, 15.888], [5.389, 3.733, 15.278], [0.946, 2.558, 23.012], [6.182, 10.214, 19.784], [2.697, 5.22, 21.912], [9.691, 9.099, 23.38], [7.974, 10.053, 17.816], [6.482, 1.308, 16.073], [0.979, 10.091, 17.858], [2.428, 6.202, 13.126], [8.155, 1.386, 15.159], [9.099, 3.592, 12.952], [6.031, 6.017, 18.095], [4.375, 2.032, 17.667], [2.226, 1.576, 16.246], [2.836, 10.245, 19.731], [6.853, 8.666, 15.493], [7.152, 4.212, 15.591], [5.256, 5.542, 14.345], [3.284, 0.489, 10.486], [4.098, 8.854, 12.264], [8.221, 3.075, 14.58], [3.132, 9.828, 13.457], [0.543, 5.269, 15.893]]}, "run_times": ["melt and quench of 2 cells with the learned potential PET-MAD, 64 runs (160 atoms): 3,092 to 6,317 s each on 4 vCPUs (AMD EPYC, Intel Xeon).", "r²SCAN relaxation, 128 runs (160 atoms): 94 to 675 s each on 16 vCPUs (AMD EPYC, Intel Xeon).", "HSE06 single point, 4 runs (160 atoms): 408 to 799 s each on 16 vCPUs (AMD EPYC, Intel Xeon)."]}